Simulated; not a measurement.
{"material": "rock-salt MgO with 4 Ca for Mg in 16 formula units, with its cations in a quasi-random order, stress-free", "wanted": "its permittivity, soft modes and gap, as a capacitor's dielectric", "series": ["rock-salt MgO with 4 M for Mg in 16 formula units, with its cations in a quasi-random order, stress-free: M changes", "rock-salt MgO with n times 1 Ca for Mg, with its cations in a quasi-random order, stress-free: the share changes", "rock-salt MO with 4 Ca for M in 16 formula units, with its cations in a quasi-random order, stress-free: M changes"], "method": "Plane-wave PAW DFT in VASP 6.6.1 (a patched build, r10), at 0 K and without spin, in a neutral periodic cell, Mg₁₂Ca₄O₁₆. It has a cutoff of 600 eV, mostly the GW potentials, a correction for Pulay stress, and 16 k-points, moved a quarter of a step off Γ. Its cations' order is the one in that cell whose pair correlations are nearest to a random alloy's. The learned potential PET-MAD searched for distortions from 34 shaken starts, and PBEsol relaxed its lowest minimum. As the cell repeats, its added Ca atoms form endless rows of sites under 4 Å apart. Each functional relaxed the atoms and the lattice itself, and went on downhill wherever a vibration at Γ was unstable, alone or with a strain, whose stiffness was taken from the learned potential. So only distortions with this cell's period were tried. Force constants are by central differences: along all 93 directions in PBEsol, and along the soft and polar ones (10 in r²SCAN+rVV10 and 14 in the LDA) in the others, with PBEsol's between the rest. Optical permittivities and Born charges are by perturbation theory, which VASP doesn't have for meta-GGAs. So each permittivity that is labelled r²SCAN+rVV10 has that functional's structure and forces, but PBEsol's optical part and Born charges on that structure. For fields of 1 MV/cm, the atoms are relaxed at fixed strain under the field's forces on their zero-field Born charges, with the symmetry that the field leaves. Gaps are on a finer mesh through Γ. A hybrid's is for the r²SCAN+rVV10 structure, as PBEsol's gap there plus the hybrid's change from it on a coarse mesh. The dielectric-dependent hybrid is PBE0 with its share of exact exchange set to 1 over PBEsol's mean optical permittivity there.", "definitions": "Permittivities are relative and at fixed strain, for one domain with classical ions at 0 K, and have no part from moving walls, hopping defects or carriers. a, b and c are the conventional axes of the ideal rock-salt structure, as this cell deforms them. Where it shears them, values along a, b and c are along the three perpendicular directions that lie nearest to them. A mean is a third of the trace. A numerical range is for every force constant being 0.1 eV/Å² stiffer or softer, and a permittivity is given as over a value where a direction that carries a dipole is too flat to resolve. The permittivity between two fields is the change in electric displacement over the change in field, each applied to the relaxed cell. An axis's soft mode is the lowest transverse vibration that gives at least a tenth of the ions' permittivity along it, or else the one that gives most. Where several give about a tenth, a slight change in the forces can change which that is. A negative frequency is an imaginary one. A polar distortion is one that allows a polarisation which the ions on their ideal sites wouldn't, and may be only a dopant's off-centring. Shifts are from the nearest ideal sites, less the anions' mean shift. Their polarisation has no part from the electrons, and includes that of the atoms that move around a dopant or vacancy, which isn't ferroelectricity. Space groups hold within 0.012 Å, and coordinations are Hoppe's effective ones. A cell's framework is the bonds of the cations on Mg's sites, up to 1.3 times each one's mean length. The cell counts as its phase while it keeps most of the ideal framework's bonds, gains few others, and keeps roughly its shape, so it may be tilted, distorted, or rebuilt around a dopant.", "known_errors": ["Against measurements, where the first method is judged by marks that were set beforehand. In these checks alone, a cell with any polar distortion counts as having a 1/ε of 0, since none of the measured crystals is ferroelectric.", "1/ε of rock-salt oxides at room temperature, in r²SCAN+rVV10, PBEsol and the LDA: 4 values are off by a mean 20%, 32% and 29%, or with signs −18%, −32% and −27% (mark 20%). That passes.", "1/ε between undoped oxides or their axes, in r²SCAN+rVV10, PBEsol and the LDA: 20 changes are off by 23%, 24% and 26% of their mean size (mark 50%); the sign is right in 20, 20 and 20 of 20 (mark 80%). That passes. Scored again afterwards, with each polar cell's own permittivity: 20 changes are off by 24%, 26% and 26% of their mean size; the sign is right in 20, 19 and 20 of 20.", "1/ε with doping or alloying, in rutile, perovskites and MgO, where Al in rutile has only a sign, in r²SCAN+rVV10, PBEsol and the LDA: 7 changes are off by 132%, 122% and 136% of their mean size (mark 50%); the sign is right in 8, 5 and 7 of 10 (mark 80%). That misses. Scored again afterwards, with each polar cell's own permittivity: 7 changes are off by 62%, 72% and 63% of their mean size; the sign is right in 8, 6 and 7 of 10.", "The permittivity in a field has no check against measurements for such oxides.", "Undoped oxides' soft modes at room temperature, in r²SCAN+rVV10, PBEsol and the LDA: 11 values are off by a mean 17%, 27% and 15%, or with signs −14%, −27% and −9% (mark 15%). That misses.", "Undoped oxides' lattice constants at room temperature, in r²SCAN+rVV10, PBEsol and the LDA: 12 values are off by a mean 0.2%, 0.3% and 1.2%, or with signs −0.2%, −0.3% and −1.2% (mark 0.5%). That passes.", "Undoped oxides' optical permittivity, which for the first method is PBEsol's on its structure, in r²SCAN+rVV10, PBEsol and the LDA: 7 values are off by a mean 15%, 16% and 15%, or with signs 15%, 16% and 15% (mark 10%). That misses.", "Undoped oxides' gaps, mostly optical ones, in HSE06, the dielectric-dependent hybrid, r²SCAN+rVV10, PBEsol and the LDA: 18 values are off by a mean 8%, 6%, 29%, 42% and 40%, or with signs −2.6%, 3.0%, −29%, −42% and −40% (mark 10%); 11 changes are off by 38%, 20%, 38%, 48% and 43% of their mean size (mark 50%); the sign is right in 10, 11, 10, 9 and 10 of 11 (mark 80%). That passes.", "Measured films of about Mg₁₃Be₃O₁₆ have a permittivity of 18 (Lee and others), nearly twice MgO's, which this method misses: r²SCAN+rVV10 gives about 9.6, against MgO's 9.5.", "A finer k-mesh moved a soft mode's force constant by up to 0.1 eV/Å² in rutile, anatase and SrTiO₃, which is about 3% of a permittivity of 100, and 30% of one of 1,000. Equivalent axes can differ by as much. Four cases were repeated whole on finer meshes, which moved their gaps by under 1%.", "In the first 63 repeats in Quantum ESPRESSO, with other potentials, PBEsol's 1/ε differed by a median 3%. Soft crystals differed more: KTaO₃'s permittivity was about 330 here and 2,500 there, and BaO's 109 and 75.", "A doped cell is one arrangement, and not an average over them. So the arrangement, and the cell's shape, can decide the sign of a change, and of a trend with the share.", "The learned potential slightly favours polar forms. Of the first 135 cells that were searched again from another seed, two ended lower, by 1 and 4 meV per formula unit. "], "static_permittivity_along_a_b_c": {"r²SCAN+rVV10": [13.2, 14.2, 15.6], "PBEsol": [13.8, 14.6, 16.3], "LDA": [12.8, 13.5, 15.0]}, "mean_static_permittivity": {"r²SCAN+rVV10": 14.3, "PBEsol": 14.9, "LDA": 13.8}, "principal_static_permittivities": {"r²SCAN+rVV10": [12.9, 14.4, 15.7], "PBEsol": [13.5, 14.8, 16.3], "LDA": [12.6, 13.7, 15.0]}, "optical_permittivity_along_a_b_c": {"PBEsol on the r²SCAN+rVV10 structure": [3.44, 3.44, 3.47], "PBEsol": [3.45, 3.45, 3.48], "LDA": [3.4, 3.4, 3.43]}, "along c (the most polarisable axis in PBEsol)": {"static_permittivity's_numerical_range": {"r²SCAN+rVV10": [15.4, 15.9], "PBEsol": [16.0, 16.5], "LDA": [14.7, 15.2]}, "permittivity_between_fields_of_±1_MV_per_cm": {"r²SCAN+rVV10": 15.6, "PBEsol": 16.3, "LDA": 14.9}, "polarisation_gained_in_each_field_uC_per_cm2": {"r²SCAN+rVV10": [1.29, 1.29], "PBEsol": [1.35, 1.35], "LDA": [1.23, 1.23]}, "energy_stored_in_each_field_J_per_cm3": {"r²SCAN+rVV10": [0.65, 0.65], "PBEsol": [0.67, 0.67], "LDA": [0.62, 0.62]}}, "soft_mode_along_a_b_c_per_cm": {"r²SCAN+rVV10": [311, 162, 249], "PBEsol": [310, 164, 242], "LDA": [310, 177, 252]}, "its_share_of_the_ions'_permittivity": {"r²SCAN+rVV10": [0.07, 0.21, 0.22], "PBEsol": [0.08, 0.17, 0.23], "LDA": [0.06, 0.17, 0.14]}, "the_cell's_lowest_and_highest_optical_vibration_per_cm": {"PBEsol": [164, 620]}, "gap_eV": {"r²SCAN+rVV10": 5.11, "PBEsol": 4.16, "LDA": 4.47, "HSE06": 6.02, "dielectric-dependent hybrid": 7.16}, "dielectric-dependent_hybrid's_share_of_exact_exchange": 0.29, "space_group": {"r²SCAN+rVV10": "P1, barely polar", "PBEsol": "P1, barely polar", "LDA": "P1, barely polar"}, "a_b_c_A": {"r²SCAN+rVV10": [4.347, 4.348, 4.382], "PBEsol": [4.361, 4.361, 4.395], "LDA": [4.31, 4.311, 4.344]}, "angles_deg": {"r²SCAN+rVV10": [89.8, 90.0, 90.3], "PBEsol": [89.9, 90.0, 90.2], "LDA": [89.9, 90.0, 90.2]}, "volume_per_formula_unit_A3": {"r²SCAN+rVV10": 20.71, "PBEsol": 20.89, "LDA": 20.18}, "mean_polar_shift_of_Mg_along_a_b_c_A": {"r²SCAN+rVV10": [0.0, 0.001, 0.001], "PBEsol": [0.0, 0.001, 0.001], "LDA": [0.0, 0.001, 0.0]}, "polarisation_of_the_ions'_shifts_by_formal_charges_uC_per_cm2": {"r²SCAN+rVV10": 0.1, "PBEsol": 0.1, "LDA": 0.0}, "what_explains_them_in_r²SCAN+rVV10": {"by_element": {"Ca": {"mean_bond_A": 2.265, "shortest_bond_A": 2.178, "coordination": 5.9, "largest_shift_A": 0.04, "mean_PBEsol_born_charge_along_a_b_c_e": [2.3, 2.28, 2.38]}, "Mg": {"mean_bond_A": 2.143, "shortest_bond_A": 2.04, "coordination": 5.9, "largest_shift_A": 0.11, "mean_PBEsol_born_charge_along_a_b_c_e": [2.02, 2.02, 2.02]}, "O": {"largest_shift_A": 0.19, "mean_PBEsol_born_charge_along_a_b_c_e": [-2.09, -2.09, -2.11]}}, "framework's_bonds": {"ideal": 96, "lost": 0, "new": 0}, "valence_edge": {"over_the_mean_potential_at_the_oxygen_cores_eV": 121.36, "elements'_shares": {"O": 0.97}}, "conduction_edge": {"over_the_mean_potential_at_the_oxygen_cores_eV": 126.47, "elements'_shares": {"O": 0.4, "Mg": 0.39, "Ca": 0.21}}}, "changes": {"from": "rock-salt MgO, stress-free", "1000 over the mean static permittivity": {"r²SCAN+rVV10": -35.9, "PBEsol": -31.9, "LDA": -33.7, "methods_agree_on_the_sign": "yes"}, "the permittivity between fields of ±1 MV/cm along the most polarisable axis": {"r²SCAN+rVV10": 6.13, "PBEsol": 6.2, "LDA": 5.5, "methods_agree_on_the_sign": "yes"}, "the gap, in eV": {"r²SCAN+rVV10": -0.64, "PBEsol": -0.49, "LDA": -0.57, "HSE06": -0.64, "dielectric-dependent hybrid": -0.95, "methods_agree_on_the_sign": "yes"}}, "r²SCAN+rVV10_structure": {"cell_A": [[4.335, 4.343, 4.388], [4.337, 4.331, -4.377], [-4.358, 4.354, -4.376]], "fractional_positions": {"Ca": "0.2528 0.0018 0.7481; 0.9994 0.9990 0.0053; 0.9996 0.7480 0.7475; 0.7470 0.5016 0.7485", "Mg": "0.0002 0.2533 0.2533; 0.2641 0.2458 0.0100; 0.0008 0.5002 0.4931; 0.4945 0.2525 0.7464; 0.2547 0.4931 0.2560; 0.2514 0.7454 0.4975; 0.4944 0.0092 0.4922; 0.7450 0.0032 0.2479; 0.7369 0.2603 0.4840; 0.5053 0.7472 0.2524; 0.5052 0.4924 0.0078; 0.7492 0.7466 0.0104", "O": "0.9876 0.0124 0.4754; 0.9997 0.2639 0.7360; 0.0124 0.4878 0.0245; 0.5112 0.9998 0.0111; 0.2623 0.9994 0.2618; 0.4889 0.5000 0.4888; 0.0003 0.7383 0.2616; 0.2621 0.4884 0.7506; 0.2496 0.2611 0.4889; 0.5000 0.2500 0.2502; 0.7254 0.0125 0.7373; 0.5001 0.7485 0.7517; 0.2746 0.7255 0.0248; 0.7502 0.4998 0.2502; 0.7378 0.2504 0.0108; 0.7375 0.7628 0.4759"}}, "run_times": ["a search with the learned potential PET-MAD, 3 runs (16 to 32 atoms): 26 to 63 s each on 16 vCPUs (AMD EPYC, Intel Xeon).", "PBEsol relaxation in VASP, 2 runs (32 atoms): 125 to 132 s each on 32 vCPUs (AMD EPYC, Intel Xeon).", "PBEsol forces on displaced atoms in VASP, 14 runs (32 atoms): 363 to 865 s each on 32 vCPUs (AMD EPYC, Intel Xeon).", "r²SCAN+rVV10 relaxation in VASP (32 atoms): 626 s on 32 vCPUs (Intel Xeon).", "PBEsol permittivity and Born charges by perturbation theory in VASP, 2 runs (32 atoms): 318 to 415 s each on 32 vCPUs (AMD EPYC).", "r²SCAN+rVV10 forces on displaced atoms in VASP, 7 runs (32 atoms): 362 to 600 s each on 32 vCPUs (AMD EPYC, Intel Xeon).", "r²SCAN+rVV10 relaxation under constant forces in VASP, 2 runs (32 atoms): 514 to 680 s each on 32 vCPUs (AMD EPYC).", "r²SCAN+rVV10 levels on a fine mesh in VASP (32 atoms): 268 s on 32 vCPUs (AMD EPYC).", "PBEsol relaxation under constant forces in VASP, 2 runs (32 atoms): 84 to 99 s each on 32 vCPUs (AMD EPYC, Intel Xeon).", "PBEsol levels on a fine mesh in VASP, 2 runs (32 atoms): 76 to 114 s each on 32 vCPUs (AMD EPYC, Intel Xeon).", "LDA relaxation in VASP (32 atoms): 228 s on 32 vCPUs (AMD EPYC).", "LDA forces on displaced atoms in VASP, 8 runs (32 atoms): 76 to 582 s each on 32 vCPUs (AMD EPYC, Intel Xeon).", "LDA permittivity and Born charges by perturbation theory in VASP (32 atoms): 503 s on 32 vCPUs (AMD EPYC).", "LDA relaxation under constant forces in VASP, 2 runs (32 atoms): 80 to 98 s each on 32 vCPUs (AMD EPYC, Intel Xeon).", "LDA levels on a fine mesh in VASP (32 atoms): 136 s on 32 vCPUs (Intel Xeon).", "HSE06 single point in VASP, 3 runs (16 to 32 atoms): 140 to 716 s each on 32 vCPUs (AMD EPYC, Intel Xeon).", "dielectric-dependent hybrid single point in VASP (32 atoms): 559 s on 32 vCPUs (Intel Xeon).", "PBEsol relaxation in VASP, 4 runs (16 atoms): 27 to 160 s each on 16 vCPUs (AMD EPYC, Intel Xeon).", "PBEsol forces on displaced atoms in VASP, 2 runs (16 atoms): 86 to 248 s each on 16 vCPUs (AMD EPYC).", "r²SCAN+rVV10 relaxation in VASP, 2 runs (16 atoms): 439 to 951 s each on 16 vCPUs (AMD EPYC).", "PBEsol permittivity and Born charges by perturbation theory in VASP, 2 runs (16 atoms): 111 to 528 s each on 16 vCPUs (AMD EPYC, Intel Xeon).", "r²SCAN+rVV10 forces on displaced atoms in VASP, 2 runs (16 atoms): 383 to 694 s each on 16 vCPUs (AMD EPYC).", "LDA relaxation in VASP, 2 runs (16 atoms): 36 to 184 s each on 16 vCPUs (AMD EPYC, Intel Xeon).", "LDA forces on displaced atoms in VASP, 2 runs (16 atoms): 42 to 131 s each on 16 vCPUs (AMD EPYC).", "PBEsol levels on a fine mesh in VASP, 2 runs (16 atoms): 38 to 185 s each on 16 vCPUs (AMD EPYC, Intel Xeon)."]}